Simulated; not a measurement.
{"formula": "LaFeAl11", "space_group": "C2/m", "property": "magnetic moments under pressure", "method": {"name": "r²SCAN, from cells of slightly less and more volume with the shape and atoms relaxed, at 0 K", "program": "dft", "known_error": "In our tests of r²SCAN on three strongly magnetic metals, the net moment's fall with pressure was within 12% of the measured one in two of them, but three times too small in YFe₂, and in 29 crystals whose d ln m/d ln V was 1 or more, another meta-GGA found no magnetic order in half, and typically differed by a factor of two in the rest."}, "notes": ["The remaining notes are on the crystal's structure and ground state.", "r²SCAN puts the magnetic metals Cr, Fe and Co too low in energy beside many of their compounds, so one that has been made can seem unstable, most of all where that element is among its competing phases.", "r²SCAN can give a metal moments that are too large, or that the real one lacks, and can choose the wrong order."], "values": {"log_moment_slope_with_log_volume": 2.65, "hydrostatic_bulk_modulus_GPa": 85.0}, "structure": {"cell": {"a": 5.175, "b": 12.661, "c": 7.156, "beta": 110.07}, "sites": [["La", "2a", 0, 0, 0], ["Fe", "2d", 0, 0.5, 0.5], ["Al", "2c", 0, 0, 0.5], ["Al", "4e", 0.25, 0.25, 0], ["Al", "8j", 0.1089, 0.3905, 0.2345], ["Al", "8j", 0.1909, 0.1737, 0.3615]], "relaxed_in": "r²SCAN", "starting_structure": "a calculated one from the Alexandria database"}, "ground_state": {"method": "r²SCAN", "program": "dft", "energy_above_hull_meV_per_atom": 31, "magnetic_order": "antiferromagnetic"}, "notes_on_the_results": {"notes": ["With 2% less and more volume (steps of 0.02 in ln V), and the shape and atoms relaxed, in the same magnetic order, the pressure changes by +1.77 and −1.63 GPa, which is a bulk modulus of 85.0 GPa. Each 1% of volume changes a by 0.29%, b by 0.25% and c by 0.44%, and the angles too.", "The integral of the spin density's size, which is 0.22 μB per atom, changes by −5.58% when squeezed and by +5.04% when stretched, so d ln m/d ln V is 2.65."]}, "run_times": {"this_property": ["r²SCAN relaxation in a fixed cell, 7 runs (26 atoms, 216 k-points, spin-polarised): from 57 s to 74 s (both of those: 2 steps) on 16 vCPUs (AMD EPYC), summing to 7.5 min."]}}